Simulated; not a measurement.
{"formula": "Na2CuV2O4F6·2H2O", "space_group": "P2_1/c", "property": "Bader charges", "method": {"name": "r²SCAN+U (U = 3 eV on Cu and 1 eV on V), with Bader's analysis of the density", "program": "our DFT code", "known_error": "In our tests on over 100 crystals, our DFT code's and VASP's mean charges of an element differed by 0.01 e in the median, and by about 0.3 e at most, in perchlorates, where our DFT code's match a calculation with all the electrons."}, "notes": ["Sites are numbered by element in the order of the structure's list, and are given only where an element's atoms differ by 0.05 e or more.", "A Bader charge is not an oxidation state: in a salt it's usually smaller, and in an alloy it also counts how the atoms share the space.", "Our own script averages the atoms' charges, and gives any maximum of the density on a bond between two like atoms of a non-metal or metalloid to those atoms.", "The remaining notes are on the crystal's structure and ground state.", "In our tests on ten oxides and oxychlorides of divalent Cu, the gap in r²SCAN with a U missed measured ones by 0.4 eV on average, and was from 1.0 too narrow to 0.4 too wide.", "r²SCAN+U can choose the wrong magnetic order, or give one to a crystal that really has none."], "caution": "The crystal's structure or ground state is in some doubt; see the notes after the results.", "values": {"mean_charges_e": {"Na": 0.91, "Cu": 1.36, "V": 2.39, "O": -1.0, "H": 0.64, "F": -0.76}, "charges_of_unlike_sites_e": {"O1": -1.2, "O2": -0.82, "O3": -0.98, "F1": -0.73, "F2": -0.74, "F3": -0.8}, "mean_basin_volumes_Å3": {"Na": 8.1, "Cu": 9.1, "V": 6.4, "O": 15.0, "H": 1.8, "F": 13.9}}, "structure": {"cell": {"a": 8.124, "b": 5.26, "c": 10.22, "beta": 88.71}, "sites": [["Na", "4e", 0.4495, 0.0433, 0.8362], ["Cu", "2a", 0, 0, 0], ["V", "4e", 0.2887, 0.5489, 0.9948], ["O", "4e", 0.0416, 0.582, 0.692], ["O", "4e", 0.1388, 0.1351, 0.5343], ["O", "4e", 0.2034, 0.6725, 0.4513], ["H", "4e", -0.0124, 0.5688, 0.2568], ["H", "4e", 0.1595, 0.6052, 0.7047], ["F", "4e", 0.3301, 0.072, 0.3254], ["F", "4e", 0.3352, 0.6602, 0.1652], ["F", "4e", 0.4677, 0.2179, 0.5382]], "relaxed_in": "r²SCAN+U (U = 3 eV on Cu and 1 eV on V)", "starting_structure": "a calculated one from the Materials Project"}, "ground_state": {"method": "r²SCAN+U", "program": "our DFT code", "energy_above_hull_meV_per_atom": 0, "magnetic_order": "ferromagnetic", "kind_of_order_is_decided_in_this_method": false}, "notes_on_the_results": {"notes": ["The remaining notes are on the crystal's structure and ground state.", "The magnetic order is undecided, since the lowest states are too close to rank with confidence."]}, "run_times": {"this_property": ["Our DFT code, r²SCAN+U single point with Bader charges (42 atoms, 96 k-points, spin-polarised): 89 s on 16 vCPUs (AMD EPYC)."]}}